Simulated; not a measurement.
{"formula": "Cs2AsH", "space_group": "Cmcm", "property": "spin–orbit splittings at the band edges", "method": {"name": "r²SCAN with spin–orbit coupling", "program": "dft", "known_error": "In our tests on 11 semiconductors with no atom heavier than tellurium, r²SCAN's split-off energies were typically 5% under the measured ones (in Carrier and Wei, arXiv:cond-mat/0403409), while its gaps are usually too narrow, and its spin splittings have had only one test against measurement (Sakano et al., arXiv:1205.3005)."}, "notes": ["The bands, and so the gap, were made self-consistent with spin–orbit coupling, with no atom moved.", "The crystal has an inversion, which with time reversal keeps every level twofold, so no band's spins are split.", "Coordinates of k are in the reciprocal axes of the conventional cell."], "caution": "The crystal's structure or ground state is in some doubt; see the notes after the results.", "values": {"r²SCAN_gap_without_the_coupling_eV": 1.22, "r²SCAN_gap_with_the_coupling_eV": 1.2, "valence_top_at": "zone-boundary point k = (1, 0, 0)", "conduction_bottom_at": "Γ", "valence_spin_splitting_meV": 0, "valence_spin_splitting_coefficient_α_eV_Å": 0, "conduction_spin_splitting_meV": 0, "conduction_spin_splitting_coefficient_α_eV_Å": 0}, "structure": {"cell": {"a": 8.806, "b": 8.258, "c": 8.81}, "sites": [["Cs", "8e", 0.2476, 0, 0], ["As", "4c", 0, 0.2525, 0.25], ["H", "4c", 0, 0.4393, 0.25]], "relaxed_in": "r²SCAN+rVV10", "starting_structure": "a guess, made by putting other elements into another crystal's structure, and relaxing or resizing it with learned potentials"}, "ground_state": {"method": "r²SCAN+rVV10", "program": "dft", "energy_above_hull_meV_per_atom": 0, "magnetic_order": "none"}, "notes_on_the_results": {"notes": ["Without the coupling, the valence edge at the zone-boundary point k = (1, 0, 0) has three levels within 33 meV. With it, the second pair of levels there lies 46 meV lower than the first, and the third 52 meV lower. The closest fit to one threefold level has a split-off energy of 26 meV. That doesn't count as a value, since the fit misses one of the levels by 21 meV.", "Without the coupling, the conduction edge isn't a threefold level that lies clear of the other bands, so it gets no split-off energy.", "The remaining notes are on the crystal's structure and ground state.", "At its size, the gap in r²SCAN+rVV10 is typically 20 to 40% too narrow, by our tests, and can be under half the real one."]}, "run_times": {"this_property": ["r²SCAN single point, 2 runs (8 atoms): 10 s (32 k-points) and 11 s (108 k-points) on 4 vCPUs (AMD EPYC).", "r²SCAN single point with band energies, 2 runs (8 atoms, 32 k-points): 9 s (bands at 58 k-points) and 11 s (bands at 23 k-points) on 4 vCPUs (AMD EPYC).", "r²SCAN+SOC single point with band energies (8 atoms, 32 k-points, with a search for the band edges over many further k-points): 12 s on 16 vCPUs (Intel Xeon).", "Together these used 5.9 vCPU-minutes."]}}